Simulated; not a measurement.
{"formula": "Sr6TeSe5", "space_group": "C2/m", "property": "large polarons", "method": {"name": "r²SCAN+rVV10, by Fröhlich's model and Feynman's solution of it, from the band masses, the Born charges and the vibrations at Γ, with the response to a field in r²SCAN", "program": "dft", "known_error": "In our tests on six simple semiconductors and halides, the electrons' coupling lay within 20% of the value that follows from measurements in five (listed by Devreese, arXiv:cond-mat/0004497) and was half of it in CuCl (whose measured phonon we took from memory), and holes, edges of d or f bands and compounds of Pb, Bi or Po weren't tested."}, "notes": ["Spin–orbit coupling is left out. Where an edge is made of the levels of Te or Se, other than s levels, it can change that carrier's mass severalfold, and the other values change with the mass.", "Masses are in electron masses, at the polar phonons' energy from each band edge, and α is the Fröhlich coupling. The model leaves out short-range forces, which can trap a carrier whatever its α.", "Here k is in the reciprocal vectors of the cell that is given.", "The remaining notes are on the crystal's structure and ground state.", "The gap in r²SCAN+rVV10 is typically 20 to 30% too narrow, by our tests.", "With spin–orbit coupling a gap in r²SCAN+rVV10 is usually too narrow, so it needn't be nearer the real one than the gap without."], "values": {"electron_frohlich_coupling": null, "electron_polaron_binding_meV": null, "electron_polaron_mass_m_e": null, "hole_frohlich_coupling": 2.1, "hole_polaron_binding_meV": 53, "hole_polaron_mass_m_e": 1.2, "mean_longitudinal_polar_phonon_meV": 24}, "structure": {"cell": {"a": 7.737, "b": 13.398, "c": 7.733, "beta": 109.5}, "sites": [["Sr", "4i", 0.2582, 0, 0.7443], ["Sr", "8j", 0.2432, 0.3281, 0.7456], ["Te", "2a", 0, 0, 0], ["Se", "2d", 0, 0.5, 0.5], ["Se", "4g", 0, 0.3333, 0], ["Se", "4h", 0, 0.1649, 0.5]], "relaxed_in": "r²SCAN+rVV10", "starting_structure": "a calculated one from the Alexandria database"}, "ground_state": {"method": "r²SCAN+rVV10", "program": "dft", "energy_above_hull_meV_per_atom": 13, "magnetic_order": "none"}, "notes_on_the_results": {"notes": ["ε∞ is 4.85 and ε₀ is 10.4, and 1/ε∞ − 1/ε₀, as a mean over directions, is 0.110. The longitudinal polar modes that screen most lie at about 25 meV.", "Electrons, at the zone-boundary point k = (0.5, 0.5, −0.5): the conductivity mass is 0.38, and α uses ⟨√m⟩² = 0.42. Summed over the polar modes, α is 1.70, and with a mean phonon of 24 meV the length √(ħ/2mω) is 19.3 Å. The polaron is bound by 42.2 meV, and its mass is 0.55. With the band's anisotropy, the coupling adds to the polaron's mass, to first order, as α = 1.92 would in a round band. By direction and band, the masses run from about 0.28 to 1.2 or more, so one mass stands for them only roughly. None of these numbers for the electrons counts as a value, since in r²SCAN+rVV10 another valley at the zone-boundary point k = (0, 1, 0), or a flat stretch of the band, lies within 0.05 eV of their edge, and the model leaves that out.", "Holes, at Γ: the conductivity mass is 0.77, and α uses ⟨√m⟩² = 0.65, over 3 bands. Summed over the polar modes, α is 2.10, and with a mean phonon of 24 meV the length √(ħ/2mω) is 15.6 Å. The polaron is bound by 52.5 meV, and its mass is 1.2. The bands' mixing, which is left out, would make the polaron heavier. By direction and band, the masses run from about 0.23 to 1.3 or more, so one mass stands for them only roughly.", "Each band within 0.12 eV of an edge is calculated out to 0.4 Å⁻¹ from it, and interpolated smoothly between the calculated directions. The conductivity mass is from the carriers' mean squared speed in those bands, by Boltzmann's weights. Their kT is set to two fifths of the phonons' energy, so that a parabolic band's current would be carried at that energy.", "For the coupling and the range of masses, a band is taken as a parabola in each direction, which understates α and the polaron's mass where it flattens further out. Where it doesn't reach the phonons' energy, the parabola is fitted where it comes nearest to that, and is rough. In the coupling, a split-off band counts by its Boltzmann factor at 300 K, or is left out if it's over 0.04 eV away and flat in some direction. A polaron's mass is the conductivity mass times the factor that Feynman's whole solution gives for the ellipsoid that best fits its band."]}, "run_times": {"this_property": ["r²SCAN+rVV10 finite-difference Γ-point phonons with their ground state (12 atoms, 36 k-points): 83 s on 16 vCPUs (AMD EPYC).", "r²SCAN DFPT permittivity and Born charges with their ground state (12 atoms, 36 k-points, further k-points of its own for the field's response): 36 s on 16 vCPUs (AMD EPYC).", "r²SCAN+rVV10 single point with band energies, 2 runs (12 atoms, 3×3×3 k-mesh): 17 s (bands at 189 k-points) and 18 s (bands at 105 k-points) on 16 vCPUs (AMD EPYC).", "r²SCAN+rVV10 single point with band energies, 2 runs (12 atoms, 3×3×3 k-mesh): 10 s (bands at 5 k-points) and 17 s (bands at 16 k-points) on 4 vCPUs (AMD EPYC).", "Together these used 43 vCPU-minutes."]}}